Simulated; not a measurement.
{"formula": "VNiRuGa", "space_group": "I-4m2", "property": "magnetic ground state among collinear orders", "method": {"name": "r²SCAN", "program": "dft", "known_error": "On metals of V to Ni other than oxides and halides in our tests, it told rightly whether a magnet has a net moment or is an antiferromagnet in 82 of 96, made strong magnets' net moments 14% too large on average, and gave moments to 13 of 22 that have no magnetic order. Its competing phases and elements may have used any of our builds. Put on one zero, their energies agreed within 0.13 meV per atom in nine of ten, but about one magnetic run in fifty ended in another state."}, "structure": {"cell": {"a": 3.832, "c": 6.902}, "sites": [["V", "2a", 0, 0, 0], ["Ni", "2c", 0, 0.5, 0.25], ["Ru", "2d", 0, 0.5, 0.75], ["Ga", "2b", 0, 0, 0.5]], "relaxed_in": "r²SCAN", "starting_structure": "a calculated one from the Alexandria database"}, "values": {"magnetic_order": "none", "kind_of_order_is_decided_in_this_method": true, "net_moment_μB_per_formula_unit": 0.0}, "ground_state": {"method": "r²SCAN", "program": "dft", "energy_above_hull_meV_per_atom": 59}, "notes_on_the_results": {"notes": ["No lower state came from starting with parallel or opposed spins."]}}